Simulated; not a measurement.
{"formula": "Y2Ni5Ga4", "space_group": "Fmmm", "property": "orbital make-up of the electronic states", "method": {"name": "r²SCAN, with Löwdin's projections of the states", "program": "our DFT code", "known_error": "In our tests on 61 crystals, our DFT code and VASP agreed within 0.05 eV on a centre and 1 point on a share nine times in ten, but another choice of orbitals often changes a share by 10 to 60% of itself, and typically moves a centre by 0.1 eV, or by 0.3 for an early metal's d and 0.7 for a metal's p."}, "notes": ["Our DFT code projects the states on free atoms' orbitals, made orthogonal by Löwdin's method, and our own script averages over energy, so counts and shares are approximate.", "A shell's centre is the mean energy of the middle 80% of its filled states, over all its element's atoms, and its marks are the means around their 10% and 90% points. Its count includes its share of the bonds, so a formally empty shell has one too.", "Energies are from the Fermi level, and states are counted down to −12 eV, or −17 for Y 4d, Ga 4s and Ga 4p. A shell may have gaps between its marks, so its centre is a mean and needn't be a level. Weight in a distant band can pull a mark far out, and the centre too.", "Densities of states are of both spins, and are converged to about 5%, except beside narrow peaks and in dips. Those at the Fermi level are averaged over about 0.1 eV, so beside a steep edge they take in its tail.", "The rest of the states lies in shells that aren't named, such as most elements' outer s, or in no orbital, as between the atoms. Most metals' empty p shells aren't projected on, so their neighbours' counts and shares take in part of that weight.", "The d shell of Y is wide enough to take in part of the neighbours' states, so its weight in the filled states and at the Fermi level can be too high."], "caution": "The crystal's structure or ground state is in some doubt; see the notes after the results.", "values": {"filled_shells": {"Y 4d": {"electrons_per_atom": 2.0, "centre_eV": -2.7, "lower_mark_eV": -7.1, "upper_mark_eV": -0.4}, "Ni 3d": {"electrons_per_atom": 8.9, "centre_eV": -2.1, "lower_mark_eV": -3.4, "upper_mark_eV": -1.1}, "Ga 4s": {"electrons_per_atom": 1.2, "centre_eV": -7.11, "lower_mark_eV": -9.4, "upper_mark_eV": -2.8}, "Ga 4p": {"electrons_per_atom": 2.5, "centre_eV": -3.34, "lower_mark_eV": -6.8, "upper_mark_eV": -0.7}}, "states_at_the_fermi_level_per_eV_per_atom": 0.59, "mean_states_per_eV_per_atom_in_ranges_from_the_fermi_level": {"−1.5 to 0 eV": 0.83, "−0.3 to 0 eV": 0.49, "0 to 0.3 eV": 0.69, "0 to 1.5 eV": 0.55}, "shares_at_the_fermi_level_percent": {"Ni 3d": 43, "Ga 4p": 25, "Y 4d": 22, "Ga 4s": 2, "the rest": 9}, "states_at_the_fermi_level_per_eV_per_atom_of_its_element": {"Y 4d": 0.7, "Ni 3d": 0.56, "Ga 4s": 0.034, "Ga 4p": 0.4}}, "structure": {"cell": {"a": 5.277, "b": 9.087, "c": 14.402}, "sites": [["Y", "8i", 0, 0, 0.3689], ["Ni", "4a", 0, 0, 0], ["Ni", "8e", 0.25, 0.25, 0], ["Ni", "8f", 0.25, 0.25, 0.25], ["Ga", "16m", 0, 0.1591, 0.1288]], "relaxed_in": "r²SCAN", "starting_structure": "a calculated one from the Alexandria database"}, "ground_state": {"method": "r²SCAN", "program": "our DFT code", "energy_above_hull_meV_per_atom": 74, "magnetic_order": "ferromagnetic", "kind_of_order_is_decided_in_this_method": false}, "notes_on_the_results": {"notes": ["Within 1.5 eV of the Fermi level the density of states, per eV and atom and averaged over about 0.1 eV, is highest (2.07) at the lower end of that range. Within 1.5 eV of the Fermi level it is lowest (0.29) at +1.45 eV.", "The remaining notes are on the crystal's structure and ground state.", "The magnetic order is undecided, since the lowest states are too close to rank with confidence. DFT often gives a metal weak moments that the real one lacks, so this one's may not be real."]}, "run_times": {"this_property": ["Our DFT code, r²SCAN single point with density of states (11 atoms, 8×8×8 k-mesh, 15×15×15 k-mesh for the density of states, spin-polarised): 93 s on 16 vCPUs (AMD EPYC)."]}}